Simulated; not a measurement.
{"formula": "LaIrIn4Ga", "space_group": "P4/mmm", "property": "relaxed structure and formation energy", "method": {"name": "r²SCAN", "program": "dft", "known_error": "On alloys and other crystals with few anions or none in our tests, it missed measured formation enthalpies by 0.05 eV per atom and volumes by 1.5% on average. Its competing phases and elements may have used any of our builds. Put on one zero, their energies agreed within 0.13 meV per atom in nine of ten, but about one magnetic run in fifty ended in another state."}, "notes": ["A learned potential took the relaxation's first steps, and DFT finished it. No distortion of lower symmetry was looked for, except any that an order of spins or orbitals brings, so the crystal may be unstable against one.", "The values with spin–orbit coupling rest on a further run, with no atom moved. All the others leave it out.", "The hull is built from a list of measured and predicted phases of these elements, in the same method. Most of those were relaxed by a learned potential and then loosely by DFT, which in a few left the potential's cell as it was.", "In our tests the cohesive energies of 22 transition metals missed by 0.4 eV per atom on average, and a compound carries its elements' errors in proportion.", "The states at the Fermi level are averaged over about 0.1 eV.", "The formation energy is relative to double hcp La, fcc Ir, tetragonal In and α-Ga.", "Our list of phases has no other structure of this formula, so none was compared."], "values": {"formation_energy_eV_per_atom": -0.503, "energy_above_hull_meV_per_atom": 54, "cohesive_energy_eV_per_atom": 3.86, "band_gap_eV": 0.0, "states_at_fermi_level_per_eV_per_atom": 0.32, "unenhanced_sommerfeld_coefficient_mJ_per_K2_per_mol_of_atoms": 0.76, "density_g_per_cm3": 8.7, "volume_Å3_per_atom": 23.44, "magnetic_order": "none", "formation_energy_with_spin_orbit_eV_per_atom": -0.503, "band_gap_with_spin_orbit_eV": 0.0, "states_at_fermi_level_with_spin_orbit_per_eV_per_atom": 0.32, "dimensions_of_bonding": 3, "is_polar": false, "nearest_neighbours_Å": {"Ir–In": 2.76, "In–Ga": 3.28, "La–In": 3.28}, "neighbours": {"La": "8 In at 3.28 Å and 4 Ga at 3.28 Å [cuboctahedron]", "Ir": "8 In at 2.76 Å [cube]", "In": "2 Ir at 2.76 Å, 5 In (1 at 2.98 and 4 at 3.28 Å), 2 La at 3.28 Å and 2 Ga at 3.28 Å", "Ga": "8 In at 3.28 Å and 4 La at 3.28 Å [cuboctahedron]"}, "shortest_distances_of_other_pairs_Å": {"La–Ir": 3.81}, "lowest_mixture_of_other_formulas": [{"formula": "LaIrIn5", "space_group": "P4/mmm", "share_of_atoms": 0.667, "formation_energy_eV_per_atom": -0.533, "structure_is_from": "the Materials Project"}, {"formula": "La2Ir3Ga9", "space_group": "Cmcm", "share_of_atoms": 0.222, "formation_energy_eV_per_atom": -0.731, "structure_is_by_analogy": true}, {"formula": "LaIn6", "space_group": "P4/nbm", "share_of_atoms": 0.111, "formation_energy_eV_per_atom": -0.353, "structure_is_by_analogy": true}], "energy_above_that_mixture_meV_per_atom": 54}, "structure": {"cell": {"a": 4.642, "c": 7.616}, "sites": [["La", "1a", 0, 0, 0], ["Ir", "1b", 0, 0, 0.5], ["In", "4i", 0, 0.5, 0.3045], ["Ga", "1c", 0.5, 0.5, 0]], "relaxed_in": "r²SCAN", "before_relaxation": {"source": "a calculated one from the Open Quantum Materials Database", "space_group": "P4/mmm", "cell": {"a": 4.674, "c": 7.656}, "sites": [["La", "1a", 0, 0, 0], ["Ir", "1b", 0, 0, 0.5], ["In", "4i", 0, 0.5, 0.3031], ["Ga", "1c", 0.5, 0.5, 0]]}}, "notes_on_the_results": {"notes": ["No lower state came from starting with parallel or opposed spins."]}, "run_times": {"relaxation_and_ground_state": ["The learned potential PET-MAD, first guess at the structure, which DFT may not use (7 atoms): 14 s on 4 vCPUs (AMD EPYC).", "r²SCAN single point, 10 runs: from 7 s (7 atoms, 192 k-points, light settings) to 24 s (14 atoms, 96 k-points, spin-polarised, light settings) on 4 vCPUs (AMD EPYC), summing to 2.4 min.", "r²SCAN relaxation (7 atoms, 256 k-points, 5 steps): 16 s on 4 vCPUs (AMD EPYC).", "r²SCAN single point with band energies (7 atoms, 294 k-points, bands at 138 k-points): 12 s on 4 vCPUs (AMD EPYC).", "r²SCAN single point with density of states (7 atoms, 128 k-points, 1,024-point k-mesh for the density of states): 16 s on 4 vCPUs (AMD EPYC).", "r²SCAN+SOC single point with density of states (7 atoms, 128 k-points, 1,024-point k-mesh for the density of states): 21 s on 16 vCPUs (AMD EPYC).", "Together these used 19 vCPU-minutes."]}}